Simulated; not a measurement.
{"formula": "In2Se3", "space_group": "P6_1", "property": "spin–orbit splittings at the band edges", "method": {"name": "r²SCAN with spin–orbit coupling", "program": "dft", "known_error": "In our tests on 11 semiconductors with no atom heavier than tellurium, r²SCAN's split-off energies were typically 5% under the measured ones (in Carrier and Wei, arXiv:cond-mat/0403409), while its gaps are usually too narrow, and its spin splittings have had only one test against measurement (Sakano et al., arXiv:1205.3005)."}, "notes": ["The bands, and so the gap, were made self-consistent with spin–orbit coupling, with no atom moved.", "The remaining notes are on the crystal's structure and ground state.", "The gap in r²SCAN+rVV10 is typically 20 to 30% too narrow, by our tests."], "values": {"r²SCAN_gap_without_the_coupling_eV": 1.55, "r²SCAN_gap_with_the_coupling_eV": 1.47, "valence_top_at": "Γ", "conduction_bottom_at": "Γ", "valence_spin_splitting_meV": 0, "valence_spin_splitting_coefficient_α_eV_Å": 0.15, "conduction_spin_splitting_meV": 0, "conduction_spin_splitting_coefficient_α_eV_Å": 0.06}, "measured": ["The measured band gap is 1.92 eV, at room temperature, by cathodoluminescence, on a polycrystalline film, taken here to be of the form with space group P6_1 (Chaiken et al., arXiv:cond-mat/0303369, 2003).", "A measured gap includes the effects of vibrations and of spin–orbit coupling, which usually narrow it, and an optical one is lower again by the exciton's binding. Where the gap is indirect, a value that isn't said to be direct or indirect may be the lowest direct gap.", "Measured: band gap 1.81 eV (γ).", "Measured: band gap 2.0 eV (γ, approximate)."], "structure": {"cell": {"a": 7.192, "c": 19.346}, "sites": [["In", "6a", 0.0096, 0.3109, 0], ["In", "6a", 0.0167, 0.6717, 0.1389], ["Se", "6a", 0.0305, 0.6643, 0.3514], ["Se", "6a", 0.0418, 0.6946, 0.0029], ["Se", "6a", 0.0748, 0.346, 0.1462]], "relaxed_in": "r²SCAN+rVV10", "starting_structure": "a measured one from the Crystallography Open Database"}, "ground_state": {"method": "r²SCAN+rVV10", "program": "dft", "energy_above_hull_meV_per_atom": 0, "magnetic_order": "none"}, "notes_on_the_results": {"notes": ["Without the coupling, neither edge is a threefold level that lies clear of the other bands, so no split-off energy is given.", "Spins at the valence edge: the band's two branches lie within 1 meV of each other. Near Γ they part by 2αk, with a linear coefficient α of 0.15 eV Å along [0 0 1] and 0.09 across it. The spins point towards the point or away from it, in a radial pattern, one way where k lies along [0 0 1] and the other way where it lies across that. Their component along any one axis makes up at most 54% of their squared length, with each direction of k weighted by its splitting squared. By the same measure, Rashba's pattern makes up 7%.", "Spins at the conduction edge: the band's two branches lie within 1 meV of each other. Near Γ they part by 2αk, with a linear coefficient α of 0.06 eV Å in every direction. The spins mix Rashba's pattern with a radial one. Their component along any one axis makes up at most 36% of their squared length, with each direction of k weighted by its splitting squared. By the same measure, Rashba's pattern makes up 54%."]}, "run_times": {"this_property": ["r²SCAN single point (30 atoms, 32 k-points): 40 s on 4 vCPUs (AMD EPYC).", "r²SCAN single point (30 atoms, 54 k-points): 18 s on 16 vCPUs (AMD EPYC).", "r²SCAN single point with band energies, 2 runs (30 atoms, 32 k-points): 18 s (bands at 3 k-points) and 28 s (bands at 30 k-points) on 16 vCPUs (AMD EPYC).", "r²SCAN+SOC single point with band energies (30 atoms, 32 k-points, with a search for the band edges over many further k-points): 3.3 min on 16 vCPUs (AMD EPYC).", "Together these used 72 vCPU-minutes."]}}